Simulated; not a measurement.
{"series": "A free film of a compound in the phase polar orthorhombic (Pca2₁) with (100) faces, 4 layers of cations thick, at its crystal's own lattice, bare", "what_changes": "the compound", "about": "These values are gathered from the members' own records, and the series may have further members that aren't given here. A pair of members is compared in the methods that have both. The methods disagree on it if two put it in opposite orders, each by more than any stated margin, and it's otherwise too close to tell if one is within that margin. Signs are counted likewise. A percentage is null where the mean size is within the margin. Agreement between methods doesn't show that they're right.", "quantities": [{"quantity": "the mean surface energy of its two faces, in J/m²", "methods_and_checks": ["Single points, in VASP unless another code is named, on r²SCAN+rVV10 structures that the learned potential PET-MAD searched, at 0 K with static nuclei. One-shot HSE06 is HSE06's energy and levels on r²SCAN+rVV10's orbitals, without self-consistency. r²SCAN+rVV10's bare surface energies, as means over Wulff shapes, against 17 measured on oxides, nearly all by calorimetry on powders: 28% off on average (our mark is 25%), and 7 are too large in size; the changes between them are 79% off (mark 50%), and 37 of 49 go the right way. This missed our marks. The measurements disagree too: monoclinic ZrO2 has 3.45 J/m² by its heat of solution (Radha et al., 2009), and 1.93 by that of adsorbing water (Drazin and Castro, 2015). r²SCAN+rVV10's shifts of the outer atoms, against 18 from diffraction on TiO2, Al2O3, MgO and ZnO: 64% off on average (our mark is 40%), and 12 are too large in size; 16 of 18 have the right sign. This missed our marks. A search with twice the effort, from another seed, found a lower form, by over 0.02 J/m², in 0 of 40 bare films that keep their phase. The largest gain was 0.00 J/m², or 0% of their mean surface energy. The records give the forms so found, but a film with no such start may have missed as much."], "members": [{"member": "HfO2", "r²SCAN+rVV10": 1.941, "r²SCAN": 1.658, "PBEsol": 1.596, "LDA": 1.88, "one-shot HSE06": 1.486, "HSE06": 1.48}, {"member": "Hf0.5Zr0.5O2", "note": "A film that we count as having left this phase is 0.03 J/m² lower in r²SCAN+rVV10. It may be partway to the tetragonal (P4₂/nmc) phase, whose crystal, turned and evenly strained, fits its middle better than its own does: the atoms are a root-mean-square 0.21 Å off, against 0.26.", "r²SCAN+rVV10": 1.827, "r²SCAN": 1.559, "PBEsol": 1.507, "LDA": 1.79, "one-shot HSE06": 1.411, "HSE06": 1.408}], "agreement": {"margin": 0.02, "all methods": {"on_each_member's_sign": {"agree": 2, "disagree": 0}, "on_each_pair's_order": {"agree": 1, "disagree": 0}}, "r²SCAN against r²SCAN+rVV10": {"on_each_member's_sign": {"agree": 2, "disagree": 0}, "on_each_pair's_order": {"agree": 1, "disagree": 0}, "mean_difference": -0.276, "mean_absolute_difference_as_percent_of_the_mean_size": 14.6, "mean_absolute_difference_in_changes_between_members_as_percent_of_their_mean_size": 13.2}, "PBEsol against r²SCAN+rVV10": {"on_each_member's_sign": {"agree": 2, "disagree": 0}, "on_each_pair's_order": {"agree": 1, "disagree": 0}, "mean_difference": -0.333, "mean_absolute_difference_as_percent_of_the_mean_size": 17.6, "mean_absolute_difference_in_changes_between_members_as_percent_of_their_mean_size": 21.9}, "LDA against r²SCAN+rVV10": {"on_each_member's_sign": {"agree": 2, "disagree": 0}, "on_each_pair's_order": {"agree": 1, "disagree": 0}, "mean_difference": -0.049, "mean_absolute_difference_as_percent_of_the_mean_size": 2.6, "mean_absolute_difference_in_changes_between_members_as_percent_of_their_mean_size": 21.1}, "one-shot HSE06 against r²SCAN+rVV10": {"on_each_member's_sign": {"agree": 2, "disagree": 0}, "on_each_pair's_order": {"agree": 1, "disagree": 0}, "mean_difference": -0.435, "mean_absolute_difference_as_percent_of_the_mean_size": 23.1, "mean_absolute_difference_in_changes_between_members_as_percent_of_their_mean_size": 34.2}, "HSE06 against r²SCAN+rVV10": {"on_each_member's_sign": {"agree": 2, "disagree": 0}, "on_each_pair's_order": {"agree": 1, "disagree": 0}, "mean_difference": -0.44, "mean_absolute_difference_as_percent_of_the_mean_size": 23.4, "mean_absolute_difference_in_changes_between_members_as_percent_of_their_mean_size": 36.8}}}, {"quantity": "the film's energy over the compound's usual crystal, in meV per cation", "methods_and_checks": ["Single points, in VASP unless another code is named, on r²SCAN+rVV10 structures that the learned potential PET-MAD searched, at 0 K with static nuclei. One-shot HSE06 is HSE06's energy and levels on r²SCAN+rVV10's orbitals, without self-consistency. r²SCAN+rVV10's bare surface energies, as means over Wulff shapes, against 17 measured on oxides, nearly all by calorimetry on powders: 28% off on average (our mark is 25%), and 7 are too large in size; the changes between them are 79% off (mark 50%), and 37 of 49 go the right way. This missed our marks. The measurements disagree too: monoclinic ZrO2 has 3.45 J/m² by its heat of solution (Radha et al., 2009), and 1.93 by that of adsorbing water (Drazin and Castro, 2015). r²SCAN+rVV10's shifts of the outer atoms, against 18 from diffraction on TiO2, Al2O3, MgO and ZnO: 64% off on average (our mark is 40%), and 12 are too large in size; 16 of 18 have the right sign. This missed our marks. A search with twice the effort, from another seed, found a lower form, by over 0.02 J/m², in 0 of 40 bare films that keep their phase. The largest gain was 0.00 J/m², or 0% of their mean surface energy. The records give the forms so found, but a film with no such start may have missed as much."], "members": [{"member": "HfO2", "r²SCAN+rVV10": 809.8, "r²SCAN": 715.3, "PBEsol": 689.2, "LDA": 789.7, "one-shot HSE06": 657.7, "HSE06": 655.9}, {"member": "Hf0.5Zr0.5O2", "note": "A film that we count as having left this phase is 0.03 J/m² lower in r²SCAN+rVV10. It may be partway to the tetragonal (P4₂/nmc) phase, whose crystal, turned and evenly strained, fits its middle better than its own does: the atoms are a root-mean-square 0.21 Å off, against 0.26.", "r²SCAN+rVV10": 765.9, "r²SCAN": 674.9, "PBEsol": 655.1, "LDA": 755.6, "one-shot HSE06": 627.4, "HSE06": 626.9}], "agreement": {"margin": 3.0, "all methods": {"on_each_member's_sign": {"agree": 2, "disagree": 0}, "on_each_pair's_order": {"agree": 1, "disagree": 0}}, "r²SCAN against r²SCAN+rVV10": {"on_each_member's_sign": {"agree": 2, "disagree": 0}, "on_each_pair's_order": {"agree": 1, "disagree": 0}, "mean_difference": -92.8, "mean_absolute_difference_as_percent_of_the_mean_size": 11.8, "mean_absolute_difference_in_changes_between_members_as_percent_of_their_mean_size": 8.0}, "PBEsol against r²SCAN+rVV10": {"on_each_member's_sign": {"agree": 2, "disagree": 0}, "on_each_pair's_order": {"agree": 1, "disagree": 0}, "mean_difference": -116.0, "mean_absolute_difference_as_percent_of_the_mean_size": 14.7, "mean_absolute_difference_in_changes_between_members_as_percent_of_their_mean_size": 22.3}, "LDA against r²SCAN+rVV10": {"on_each_member's_sign": {"agree": 2, "disagree": 0}, "on_each_pair's_order": {"agree": 1, "disagree": 0}, "mean_difference": -15.2, "mean_absolute_difference_as_percent_of_the_mean_size": 1.9, "mean_absolute_difference_in_changes_between_members_as_percent_of_their_mean_size": 22.3}, "one-shot HSE06 against r²SCAN+rVV10": {"on_each_member's_sign": {"agree": 2, "disagree": 0}, "on_each_pair's_order": {"agree": 1, "disagree": 0}, "mean_difference": -145.0, "mean_absolute_difference_as_percent_of_the_mean_size": 18.4, "mean_absolute_difference_in_changes_between_members_as_percent_of_their_mean_size": 31.0}, "HSE06 against r²SCAN+rVV10": {"on_each_member's_sign": {"agree": 2, "disagree": 0}, "on_each_pair's_order": {"agree": 1, "disagree": 0}, "mean_difference": -146.0, "mean_absolute_difference_as_percent_of_the_mean_size": 18.6, "mean_absolute_difference_in_changes_between_members_as_percent_of_their_mean_size": 33.9}}}, {"quantity": "the film's gap, in eV", "methods_and_checks": ["Single points, in VASP unless another code is named, on r²SCAN+rVV10 structures that the learned potential PET-MAD searched, at 0 K with static nuclei. One-shot HSE06 is HSE06's energy and levels on r²SCAN+rVV10's orbitals, without self-consistency. The crystals' ionisation energies in HSE06, one-shot or self-consistent, against 9 from photoemission on oxides and GaN: 7% off on average (our mark is 10%), and 3 are too large in size; the changes between them are 71% off (mark 50%), and 24 of 27 go the right way. This missed our marks. A search with twice the effort, from another seed, found a lower form, by over 0.02 J/m², in 0 of 40 bare films that keep their phase. The largest gain was 0.00 J/m², or 0% of their mean surface energy. The records give the forms so found, but a film with no such start may have missed as much. One-shot gaps are wider than self-consistent ones by 10% in TiO2, 32% in CeO2, and within 5% of them in our other compounds that had both."], "members": [{"member": "HfO2", "r²SCAN+rVV10": 4.35, "one-shot HSE06": 5.6, "HSE06": 5.48}, {"member": "Hf0.5Zr0.5O2", "note": "A film that we count as having left this phase is 0.03 J/m² lower in r²SCAN+rVV10. It may be partway to the tetragonal (P4₂/nmc) phase, whose crystal, turned and evenly strained, fits its middle better than its own does: the atoms are a root-mean-square 0.21 Å off, against 0.26.", "r²SCAN+rVV10": 4.05, "one-shot HSE06": 5.29, "HSE06": 5.19}], "agreement": {"margin": 0.05, "all methods": {"on_each_member's_sign": {"agree": 2, "disagree": 0}, "on_each_pair's_order": {"agree": 1, "disagree": 0}}, "one-shot HSE06 against r²SCAN+rVV10": {"on_each_member's_sign": {"agree": 2, "disagree": 0}, "on_each_pair's_order": {"agree": 1, "disagree": 0}, "mean_difference": 1.25, "mean_absolute_difference_as_percent_of_the_mean_size": 29.6, "mean_absolute_difference_in_changes_between_members_as_percent_of_their_mean_size": 3.3}, "HSE06 against r²SCAN+rVV10": {"on_each_member's_sign": {"agree": 2, "disagree": 0}, "on_each_pair's_order": {"agree": 1, "disagree": 0}, "mean_difference": 1.14, "mean_absolute_difference_as_percent_of_the_mean_size": 27.0, "mean_absolute_difference_in_changes_between_members_as_percent_of_their_mean_size": 3.3}}}, {"quantity": "the crystal's ionisation energy through the film's faces, as their mean, in eV", "methods_and_checks": ["Single points, in VASP unless another code is named, on r²SCAN+rVV10 structures that the learned potential PET-MAD searched, at 0 K with static nuclei. One-shot HSE06 is HSE06's energy and levels on r²SCAN+rVV10's orbitals, without self-consistency. The crystals' ionisation energies in HSE06, one-shot or self-consistent, against 9 from photoemission on oxides and GaN: 7% off on average (our mark is 10%), and 3 are too large in size; the changes between them are 71% off (mark 50%), and 24 of 27 go the right way. This missed our marks. A search with twice the effort, from another seed, found a lower form, by over 0.02 J/m², in 0 of 40 bare films that keep their phase. The largest gain was 0.00 J/m², or 0% of their mean surface energy. The records give the forms so found, but a film with no such start may have missed as much. One-shot gaps are wider than self-consistent ones by 10% in TiO2, 32% in CeO2, and within 5% of them in our other compounds that had both."], "members": [{"member": "HfO2", "r²SCAN+rVV10": 7.94, "one-shot HSE06": 8.7, "HSE06": 8.69}, {"member": "Hf0.5Zr0.5O2", "note": "A film that we count as having left this phase is 0.03 J/m² lower in r²SCAN+rVV10. It may be partway to the tetragonal (P4₂/nmc) phase, whose crystal, turned and evenly strained, fits its middle better than its own does: the atoms are a root-mean-square 0.21 Å off, against 0.26.", "r²SCAN+rVV10": 7.8, "one-shot HSE06": 8.55, "HSE06": 8.55}], "agreement": {"margin": 0.05, "all methods": {"on_each_member's_sign": {"agree": 2, "disagree": 0}, "on_each_pair's_order": {"agree": 1, "disagree": 0}}, "one-shot HSE06 against r²SCAN+rVV10": {"on_each_member's_sign": {"agree": 2, "disagree": 0}, "on_each_pair's_order": {"agree": 1, "disagree": 0}, "mean_difference": 0.755, "mean_absolute_difference_as_percent_of_the_mean_size": 9.6, "mean_absolute_difference_in_changes_between_members_as_percent_of_their_mean_size": 7.1}, "HSE06 against r²SCAN+rVV10": {"on_each_member's_sign": {"agree": 2, "disagree": 0}, "on_each_pair's_order": {"agree": 1, "disagree": 0}, "mean_difference": 0.75, "mean_absolute_difference_as_percent_of_the_mean_size": 9.5, "mean_absolute_difference_in_changes_between_members_as_percent_of_their_mean_size": 0.0}}}, {"quantity": "the mean surface stress, in N/m", "methods_and_checks": ["Single points, in VASP unless another code is named, on r²SCAN+rVV10 structures that the learned potential PET-MAD searched, at 0 K with static nuclei. One-shot HSE06 is HSE06's energy and levels on r²SCAN+rVV10's orbitals, without self-consistency. It hasn't been checked against measurements. A search with twice the effort, from another seed, found a lower form, by over 0.02 J/m², in 0 of 40 bare films that keep their phase. The largest gain was 0.00 J/m², or 0% of their mean surface energy. The records give the forms so found, but a film with no such start may have missed as much."], "members": [{"member": "HfO2", "r²SCAN+rVV10": 1.15}, {"member": "Hf0.5Zr0.5O2", "note": "A film that we count as having left this phase is 0.03 J/m² lower in r²SCAN+rVV10. It may be partway to the tetragonal (P4₂/nmc) phase, whose crystal, turned and evenly strained, fits its middle better than its own does: the atoms are a root-mean-square 0.21 Å off, against 0.26.", "r²SCAN+rVV10": 0.96}]}, {"quantity": "the polar shift in the film's middle, as a percentage of the crystal's", "methods_and_checks": ["Single points, in VASP unless another code is named, on r²SCAN+rVV10 structures that the learned potential PET-MAD searched, at 0 K with static nuclei. One-shot HSE06 is HSE06's energy and levels on r²SCAN+rVV10's orbitals, without self-consistency. It hasn't been checked against measurements. A search with twice the effort, from another seed, found a lower form, by over 0.02 J/m², in 0 of 40 bare films that keep their phase. The largest gain was 0.00 J/m², or 0% of their mean surface energy. The records give the forms so found, but a film with no such start may have missed as much."], "members": [{"member": "HfO2", "r²SCAN+rVV10": 55.0}, {"member": "Hf0.5Zr0.5O2", "note": "A film that we count as having left this phase is 0.03 J/m² lower in r²SCAN+rVV10. It may be partway to the tetragonal (P4₂/nmc) phase, whose crystal, turned and evenly strained, fits its middle better than its own does: the atoms are a root-mean-square 0.21 Å off, against 0.26.", "r²SCAN+rVV10": 40.0}]}]}